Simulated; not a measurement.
{"what": "The passage of one Bi atom through monolayer h-BN with a single B vacancy.", "series": ["Metals through monolayer h-BN with a single B vacancy (the metal changes)", "Bi through openings in monolayer h-BN (the opening changes)"], "method": "Plane-wave PAW DFT in our DFT code, with a smooth cutoff about 510 eV, Gaussian smearing of 0.01 eV, a dipole correction and a search for lower electronic states at each minimum and top. Structures, and every value that names no other method, are from r²SCAN+rVV10 on Γ alone, at its own lattice constant. The values of HSE06+rVV10, rev-vdW-DF2, RPBE are single points at those structures, and not their own minima or saddles. HSE06's rVV10 has our DFT code's own fitted damping. RPBE has no dispersion. The periodic cell is neutral, with one guest, and the sheet free-standing, with no substrate, metal film or field. Energies are static, with no zero-point or thermal terms, and with collinear spin and no spin–orbit coupling.", "search": "The learned potential PET-MAD-S 1.6 proposed the structures: it dropped the atom on up to ten spots of each face (or of one, where they're alike) and put it at 16 random places in the sheet, all within 2.3 Å of the defect's middle, and relaxed 13 ways through, of which 1 had its minima relaxed in DFT. The minima and tops given here were then relaxed in r²SCAN+rVV10, with every atom free and the cell fixed, the tops by a climbing elastic band. The atom was also dropped into the widest channel in r²SCAN+rVV10 itself. The path is the lowest over all those hops, which may be joined through copies by symmetry. Hops that looked far lower than the highest weren't climbed. No path was tried on which the atom stays behind in place of one of the sheet's, so a lower route may exist.", "lab_check": "The barriers are unchecked, as we found no measured one for a metal's passage through a known opening. Against related measurements, mostly on supported sheets or bulk crystals, r²SCAN+rVV10 missed two of our marks. Taking a top under the free atom's energy plus 0.3 eV as passable, it gave 4 of 5 reported outcomes (3 of them inferred with DFT's help), but not the only one that was blocked, Au at bilayer silica. For K on graphene it gave a binding 46% (0.46 eV) stronger, and a height just over 7% lower, than those on graphite, against marks of 25% and 7%. It met our marks on 6 bond lengths in graphene's holes (1.2% off on average; 4 are EXAFS fits of N-doped carbon powders) and on adatoms' sites and magnetism (5 of 6 right, but not Co's site).", "known_errors": "The search can miss a lower path or minimum. A second one, with other random starts and twice the effort, moved 5 of 58 random cases' barriers by over 0.1 eV: one down by 0.4 eV (53%), and four up by 8 to 14%. Another learned potential led DFT to a barrier over 0.1 eV lower in 2 of 27 (by 4 to 5%), and to such a deeper minimum in 1 of 28 (by 7% of its binding). Cells about twice as large moved 10 barriers by 0.05 eV on average (1.5% of their mean, but 45% of the smallest), and their binding energies by up to 7%, though the cases that depend most on the k-mesh weren't among them. In 4 cases VASP, on the same structures, differed by up to 0.02 eV in the barrier (at most 8%) and up to 0.13 eV in the binding energy (29% of that one).", "definitions": "A minimum counts if the guest has pulled none of the sheet's atoms from its place and lies within 3.1 Å of the defect's axis, or else only where no other was found. A landing is the lowest such one that an atom dropped from that side relaxed into, which can lie within the sheet, or at which the proposed paths stopped at over 0.5 Å from the middle on that side, if the way from there has the same top. A barrier is the path's top over that landing, so it leaves out the energy to get away again afterwards. The binding energy is the free atom's and the empty sheet's, less that of the deepest minimum that counts, which needn't lie on the path. A height is over the sheet's middle plane, as that lies about the atom. The solid metal is rhombohedral Bi.", "doubts": ["Some of these results are doubtful; see the notes after them."], "empty_sheet": {"cell": "N36B35", "unstrained_lattice_constant_A": 2.499, "faces_are_alike": true, "widest_straight_channel_radius_to_the_nuclei_A": 1.56, "buckling_A": 0.51, "cell_moment_muB": {"r²SCAN+rVV10": 1.0, "HSE06+rVV10": 1.0, "rev-vdW-DF2": 1.0, "RPBE": 1.0}, "highest_filled_and_lowest_empty_level_from_the_upper_vacuum_eV": {"r²SCAN+rVV10": [-6.07, -4.8], "HSE06+rVV10": [-6.62, -4.47]}, "about": "This is the lowest form that was found from starts near the plain cut. One whose atoms have hopped to other sites could be lower.", "largest_move_as_the_opening_relaxed_A": 0.3}, "free_atom_moment_muB": {"r²SCAN+rVV10": 3.0, "HSE06+rVV10": 3.0, "rev-vdW-DF2": 3.0, "RPBE": 3.0}, "outcome": "In r²SCAN+rVV10 the cell's moment is 0 μB at the upper landing and 2 at the top, so the barrier assumes that the spin changes freely on the way.", "energies": {"barrier_from_above_eV": {"r²SCAN+rVV10": 6.94, "HSE06+rVV10": 7.06, "rev-vdW-DF2": 6.65, "RPBE": 6.5}, "binding_energy_eV": {"r²SCAN+rVV10": 7.15, "HSE06+rVV10": 7.62, "rev-vdW-DF2": 7.54, "RPBE": 6.69}, "top_over_the_free_atom_eV": {"r²SCAN+rVV10": -0.21, "HSE06+rVV10": -0.56, "rev-vdW-DF2": -0.89, "RPBE": -0.18}, "deepest_minimum_over_the_solid_metal_eV": {"r²SCAN+rVV10": -4.61}, "top_over_the_solid_metal_eV": {"r²SCAN+rVV10": 2.34}, "deepest_minimum_over_an_adatom_on_the_perfect_sheet_eV": {"r²SCAN+rVV10": -6.98, "HSE06+rVV10": -7.44, "rev-vdW-DF2": -7.36, "RPBE": -6.8}, "top_over_an_adatom_on_the_perfect_sheet_eV": {"r²SCAN+rVV10": -0.03, "HSE06+rVV10": -0.38, "rev-vdW-DF2": -0.72, "RPBE": -0.3}}, "agreement": {"barrier_from_above": "The 4 functionals span 0.56 eV (8% of r²SCAN+rVV10's value), and agree on the sign.", "binding_energy": "The 4 functionals span 0.93 eV (13% of r²SCAN+rVV10's value), and agree on the sign.", "top_over_the_free_atom": "The 4 functionals span 0.71 eV (338% of r²SCAN+rVV10's value), and agree on the sign."}, "rates": {"about": "log₁₀ of the passages a second of an atom at the upper landing, by Arrhenius's law with an assumed, and not calculated, attempt frequency of 10¹³ per second. It leaves out getting away on the far side, and the atom's leaving by easier ways.", "at_100_C": {"r²SCAN+rVV10": -80.7, "HSE06+rVV10": -82.4, "rev-vdW-DF2": -76.8, "RPBE": -74.8, "spread_in_decades": 7.6}, "at_400_C": {"r²SCAN+rVV10": -39.0, "HSE06+rVV10": -39.9, "rev-vdW-DF2": -36.8, "RPBE": -35.7, "spread_in_decades": 4.2}}, "landing_from_above": {"height_A": 1.58, "nearest_neighbours_A": {"N": [2.1, 2.1, 2.1]}, "guest_hirshfeld_moment_muB": 0.0, "guest_bader_charge_e": 1.58, "largest_move_of_a_sheet_atom_A": 1.03, "cell_moment_muB": {"r²SCAN+rVV10": 0.0, "HSE06+rVV10": 0.0, "rev-vdW-DF2": 0.0, "RPBE": 0.0}, "highest_filled_and_lowest_empty_level_from_the_upper_vacuum_eV": {"r²SCAN+rVV10": [-5.58, -1.42], "HSE06+rVV10": [-6.13, -1.33]}}, "top_of_the_path": {"height_A": -0.63, "nearest_neighbours_A": {"N": [2.09, 2.09, 2.09]}, "guest_hirshfeld_moment_muB": 0.87, "guest_bader_charge_e": 1.26, "largest_move_of_a_sheet_atom_A": 1.66, "cell_moment_muB": {"r²SCAN+rVV10": 2.0, "HSE06+rVV10": 2.0, "rev-vdW-DF2": 0.0, "RPBE": 0.0}, "highest_filled_and_lowest_empty_level_from_the_upper_vacuum_eV": {"r²SCAN+rVV10": [-3.86, -3.25], "HSE06+rVV10": [-4.26, -3.01]}, "energy_of_bending_the_sheet_alone_eV": 2.79}, "path": {"about": "From above to below, in r²SCAN+rVV10. Energies count from the landing from above, and the images' include the smearing's entropy.", "steps": [{"minimum_eV": 0.0, "height_A": 1.58, "nearest_neighbours_A": {"N": [2.1, 2.1, 2.1]}}, {"hop": "climbed", "top_eV": 6.94, "images_height_A": [1.58, 1.52, 1.37, 0.89, -0.63, -1.53, -1.58], "images_eV": [0.0, 0.27, 0.84, 2.08, 6.99, 0.58, 0.0], "images_cell_moment_muB": [0.0, 0.0, 0.0, 0.0, 0.0, 0.0, 0.0]}, {"minimum_eV": 0.0, "height_A": -1.58, "nearest_neighbours_A": {"N": [2.1, 2.1, 2.1]}}], "crosses_this_far_from_the_axis_A": 0.0}, "structures": {"about": "Cartesian positions in Å, from r²SCAN+rVV10, of the guest and of 24 of the sheet's atoms about its way.", "cell": [[14.996, 0.0, 0.0], [-7.498, 12.987, 0.0], [0.0, 0.0, 14.0]], "empty": ["N 1.34 -0.78 0.00", "B -1.26 2.16 0.10", "N 0.02 1.59 0.26", "N -1.25 3.62 0.09", "B 1.22 -2.18 0.00", "N 2.50 -2.89 0.01", "B 2.50 0.03 0.00", "N 3.75 -0.72 -0.01", "B 1.28 2.18 0.10", "N 2.52 1.46 0.01", "B 0.00 4.34 0.08", "N 1.26 3.63 0.08", "B 3.74 -2.16 0.00", "B 3.76 2.18 0.00", "N -3.76 -0.73 -0.09", "B -3.75 -2.17 -0.08", "N -2.51 -2.91 -0.08", "B -2.50 0.01 -0.10", "N -1.37 -0.81 -0.26", "B -3.75 2.16 0.00", "N -2.50 1.44 0.00", "B 0.00 -4.35 0.00", "B -1.25 -2.20 -0.10", "N -0.01 -2.91 -0.02"], "landing_from_above": ["Bi -0.02 -0.01 2.06", "N 1.45 -0.84 0.81", "B -1.26 2.23 0.42", "N 0.00 1.67 0.81", "N -1.26 3.62 0.04", "B 1.30 -2.21 0.42", "N 2.51 -2.90 0.04", "B 2.56 -0.02 0.44", "N 3.77 -0.72 0.06", "B 1.26 2.23 0.43", "N 2.51 1.45 0.43", "B 0.00 4.33 -0.04", "N 1.26 3.62 0.05", "B 3.75 -2.17 -0.03", "B 3.75 2.16 0.15", "N -3.77 -0.72 0.00", "B -3.75 -2.17 -0.09", "N -2.51 -2.90 -0.01", "B -2.56 -0.02 0.39", "N -1.45 -0.84 0.77", "B -3.75 2.16 0.13", "N -2.51 1.45 0.40", "B 0.00 -4.33 0.11", "B -1.30 -2.21 0.39", "N 0.00 -2.90 0.40"], "top_of_the_path": ["Bi 0.00 0.00 -1.31", "N 1.81 -1.04 -1.33", "B -1.28 2.36 -0.69", "N 0.00 2.09 -1.32", "N -1.27 3.66 -0.06", "B 1.41 -2.29 -0.69", "N 2.53 -2.93 -0.06", "B 2.69 -0.08 -0.69", "N 3.81 -0.73 -0.06", "B 1.28 2.36 -0.69", "N 2.49 1.44 -0.60", "B 0.00 4.36 0.08", "N 1.27 3.66 -0.06", "B 3.77 -2.18 0.08", "B 3.73 2.15 -0.19", "N -3.81 -0.73 -0.06", "B -3.77 -2.18 0.08", "N -2.53 -2.93 -0.06", "B -2.69 -0.08 -0.69", "N -1.81 -1.04 -1.32", "B -3.73 2.15 -0.19", "N -2.49 1.44 -0.60", "B 0.00 -4.31 -0.19", "B -1.41 -2.29 -0.69", "N 0.00 -2.88 -0.60"]}, "notes_on_the_results": {"doubts": ["The program couldn't confirm that the top is a first-order saddle.", "At the top an electronic state lies 0.05 eV under the one that the band followed. Its energy is given, though the structure isn't that state's own saddle."]}, "run_times": ["relaxation with r²SCAN+rVV10 in our DFT code (2 atoms): 4 s on 8 vCPUs (AMD EPYC).", "starting structures, relaxed by the learned potential PET-MAD-S 1.6 (71 atoms): 75 s on 4 vCPUs (AMD EPYC).", "r²SCAN+rVV10 relaxations in our DFT code, with searches for lower electronic states, 17 runs (71 to 72 atoms): 71 to 225 s each on 16 vCPUs (AMD EPYC, Intel Xeon).", "a search for resting places and paths, by the learned potential PET-MAD-S 1.6 (72 atoms): 592 s on 8 vCPUs (AMD EPYC).", "r²SCAN+rVV10 climbing elastic band in our DFT code, with a search for lower electronic states at its top, 2 runs (72 atoms): 782 to 1,156 s each on 16 vCPUs (Intel Xeon).", "single points in our DFT code, with searches for lower electronic states, by r²SCAN+rVV10, rev-vdW-DF2, RPBE, 4 runs (1 to 72 atoms): 55 to 333 s each on 16 vCPUs (AMD EPYC).", "HSE06+rVV10 single point in our DFT code, started from r²SCAN+rVV10's, with searches for lower electronic states, 4 runs (1 to 72 atoms): 16 to 49 s each on one H200.", "single points in our DFT code, with searches for lower electronic states, by r²SCAN+rVV10 (71 atoms): 61 s on 16 vCPUs (Intel Xeon).", "r²SCAN+rVV10 relaxation of the solid metal in our DFT code (2 atoms): 11 s on 8 vCPUs (AMD EPYC)."]}